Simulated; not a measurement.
{"series": "Rh(cyclo[C(CHCH3)CHCHCHCH])* → Rh* + cyclo[C(CHCH3)CHCHCHCH]*, on the clean faces of conductors", "what_changes": "the face", "about": "These values are gathered from the members' own records, and the series may have further members that aren't given here. A pair of members is compared in the methods that have both. The methods disagree on it if two put it in opposite orders, each by more than any stated margin, and it's otherwise too close to tell if one is within that margin. Signs are counted likewise. A percentage is null where the mean size is within the margin. Agreement between methods doesn't show that they're right.", "quantities": [{"quantity": "the reaction's energy, in eV", "methods_and_checks": ["Plane-wave PAW DFT. rev-vdW-DF2 made the structures and vibrations, from starts that learned potentials proposed, and r²SCAN+rVV10, optB88-vdW and RPBE are single points on those structures. optB88-vdW is close kin to rev-vdW-DF2, so their agreement shows little, and RPBE has no dispersion, so it binds large fragments too weakly. A star marks what is adsorbed. Each fragment is alone in its cell on a clean face, where a film that grows is crowded and rough. Energies are electronic, with no zero-point energy unless they say so. Against 9 binding energies of H, O and small molecules on Ru, Rh and Ir, derived from measurements, the mean absolute error was 0.33 eV (29% of the mean size) in rev-vdW-DF2, 0.49 (43%) in r²SCAN+rVV10, 0.33 (29%) in optB88-vdW and 0.29 (25%) in RPBE. In rev-vdW-DF2, all of them were too strong. RPBE's error is mostly that of NH₃ and two alkanes, which it binds too weakly or not at all. In rev-vdW-DF2, 7 differences between them of over 0.2 eV (0.61 on average) were 25% off, and 100% had the right sign. So rev-vdW-DF2 missed our pass mark (0.2 eV and 25%, with differences under 50% off and 85% right in sign). Trends between faces are barely tested. No measured case had a halogen, a precursor or a large ligand, or was on Mo or a compound. In all 26 whole reactions that were checked against tabulated enthalpies (of metal halides, carbonyls and RuO₄), all four methods put the way from the gaseous precursor to the film too far uphill, by a mean 1.6 to 1.9 eV a molecule (47% to 57% of the mean size). Their spread doesn't show this error, and how it's shared among the steps is unknown."], "members": [{"member": "Rh(100)", "note": "Rh(cyclo[C(CHCH3)CHCHCHCH])* has a ring that lies on the slab, and holds its Rh by only one carbon, so it's well on the way to splitting.", "rev-vdW-DF2": -0.13, "r²SCAN+rVV10": -0.14, "optB88-vdW": -0.17, "RPBE": -0.12}, {"member": "Rh(111)", "rev-vdW-DF2": -0.01, "r²SCAN+rVV10": 0.01, "optB88-vdW": -0.06, "RPBE": 0.03}, {"member": "Rh(211)", "note": "Rh(cyclo[C(CHCH3)CHCHCHCH])* has a ring that lies on the slab, and holds its Rh by only one carbon, so it's well on the way to splitting.", "rev-vdW-DF2": 0.1, "r²SCAN+rVV10": 0.11, "optB88-vdW": 0.07, "RPBE": 0.23}], "agreement": {"margin": 0.05, "all methods but RPBE": {"on_each_member's_sign": {"agree": 2, "disagree": 0, "too_close_to_tell": 1}, "on_each_pair's_order": {"agree": 3, "disagree": 0}}, "all methods": {"on_each_member's_sign": {"agree": 2, "disagree": 0, "too_close_to_tell": 1}, "on_each_pair's_order": {"agree": 3, "disagree": 0}}, "r²SCAN+rVV10 against rev-vdW-DF2": {"on_each_member's_sign": {"agree": 2, "disagree": 0, "too_close_to_tell": 1}, "on_each_pair's_order": {"agree": 3, "disagree": 0}, "mean_difference": 0.00667, "mean_absolute_difference_as_percent_of_the_mean_size": 16.7, "mean_absolute_difference_in_changes_between_members_as_percent_of_their_mean_size": 13.0}, "optB88-vdW against rev-vdW-DF2": {"on_each_member's_sign": {"agree": 2, "disagree": 0, "too_close_to_tell": 1}, "on_each_pair's_order": {"agree": 3, "disagree": 0}, "mean_difference": -0.04, "mean_absolute_difference_as_percent_of_the_mean_size": 50.0, "mean_absolute_difference_in_changes_between_members_as_percent_of_their_mean_size": 8.7}, "RPBE against rev-vdW-DF2": {"on_each_member's_sign": {"agree": 2, "disagree": 0, "too_close_to_tell": 1}, "on_each_pair's_order": {"agree": 3, "disagree": 0}, "mean_difference": 0.06, "mean_absolute_difference_as_percent_of_the_mean_size": 75.0, "mean_absolute_difference_in_changes_between_members_as_percent_of_their_mean_size": 52.2}}}, {"quantity": "the barrier, as the rise from the reactants to the highest of them, the top and the products, in eV", "methods_and_checks": ["Plane-wave PAW DFT. rev-vdW-DF2 made the structures and vibrations, from starts that learned potentials proposed, and r²SCAN+rVV10, optB88-vdW and RPBE are single points on those structures. optB88-vdW is close kin to rev-vdW-DF2, so their agreement shows little, and RPBE has no dispersion, so it binds large fragments too weakly. A star marks what is adsorbed. Each fragment is alone in its cell on a clean face, where a film that grows is crowded and rough. Energies are electronic, with no zero-point energy unless they say so. Against 15 barriers of small molecules on Ru, Rh, Ir and NiAl, derived from measurements (three are those of functionals that match molecular beams, one of them RPBE), the mean absolute error was 0.41 eV (46% of the mean size) in rev-vdW-DF2, 0.50 (55%) in r²SCAN+rVV10, 0.35 (39%) in optB88-vdW and 0.16 (18%) in RPBE. On average rev-vdW-DF2 put the 7 from the gas 0.56 eV (77%) too low, the 5 splittings on the surface 0.29 eV (31%) too low and the 3 recombinations 0.28 eV (22%) too high. In rev-vdW-DF2, 29 differences between them of over 0.2 eV (0.87 on average) were 58% off, and 86% had the right sign. So rev-vdW-DF2 missed our pass mark (0.2 eV and 25%, with differences under 50% off and 85% right in sign). RPBE met it. Trends between faces are barely tested. No measured case had a halogen, a precursor or a large ligand, or was on Mo or a silicide. In all 26 whole reactions that were checked against tabulated enthalpies (of metal halides, carbonyls and RuO₄), all four methods put the way from the gaseous precursor to the film too far uphill, by a mean 1.6 to 1.9 eV a molecule (47% to 57% of the mean size). Their spread doesn't show this error, and how it's shared among the steps is unknown."], "members": [{"member": "Rh(100)", "note": "Rh(cyclo[C(CHCH3)CHCHCHCH])* has a ring that lies on the slab, and holds its Rh by only one carbon, so it's well on the way to splitting.", "rev-vdW-DF2": 0.61, "r²SCAN+rVV10": 0.65, "optB88-vdW": 0.61, "RPBE": 0.74}, {"member": "Rh(111)", "rev-vdW-DF2": 0.33, "r²SCAN+rVV10": 0.34, "optB88-vdW": 0.29, "RPBE": 0.44}, {"member": "Rh(211)", "note": "The Rh–C distance is already 2.64 Å in the minimum before this saddle, which is past what counts as a bond. Rh(cyclo[C(CHCH3)CHCHCHCH])* has a ring that lies on the slab, and holds its Rh by only one carbon, so it's well on the way to splitting. ", "rev-vdW-DF2": 0.47, "r²SCAN+rVV10": 0.48, "optB88-vdW": 0.46, "RPBE": 0.53}], "agreement": {"margin": 0.05, "all methods but RPBE": {"on_each_member's_sign": {"agree": 3, "disagree": 0}, "on_each_pair's_order": {"agree": 3, "disagree": 0}}, "all methods": {"on_each_member's_sign": {"agree": 3, "disagree": 0}, "on_each_pair's_order": {"agree": 3, "disagree": 0}}, "r²SCAN+rVV10 against rev-vdW-DF2": {"on_each_member's_sign": {"agree": 3, "disagree": 0}, "on_each_pair's_order": {"agree": 3, "disagree": 0}, "mean_difference": 0.02, "mean_absolute_difference_as_percent_of_the_mean_size": 4.3, "mean_absolute_difference_in_changes_between_members_as_percent_of_their_mean_size": 10.7}, "optB88-vdW against rev-vdW-DF2": {"on_each_member's_sign": {"agree": 3, "disagree": 0}, "on_each_pair's_order": {"agree": 3, "disagree": 0}, "mean_difference": -0.0167, "mean_absolute_difference_as_percent_of_the_mean_size": 3.5, "mean_absolute_difference_in_changes_between_members_as_percent_of_their_mean_size": 14.3}, "RPBE against rev-vdW-DF2": {"on_each_member's_sign": {"agree": 3, "disagree": 0}, "on_each_pair's_order": {"agree": 3, "disagree": 0}, "mean_difference": 0.1, "mean_absolute_difference_as_percent_of_the_mean_size": 21.3, "mean_absolute_difference_in_changes_between_members_as_percent_of_their_mean_size": 25.0}}}]}